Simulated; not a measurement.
{"formula": "LaSc4", "space_group": "I4/m", "property": "electric field gradients and quadrupole couplings", "method": {"name": "r²SCAN", "program": "dft", "known_error": "In our tests on 74 crystals, none a known magnet or with a U, 83 quadrupole couplings lay typically 10% from the measured ones, but small ones can be far off, and in four salts with nearly degenerate d orbitals Fe's Mössbauer splittings were mostly 1.6 to 3 times too large."}, "notes": ["The gradients are for atoms at rest. Vzz is the tensor's principal value of largest size. A coupling is the size of eQVzz/h, for the isotope's tabulated quadrupole moment Q (Stone, IAEA, INDC(NDS)-0833, 2021).", "The gradients are those of the magnetic state, whose order, uneven filling of the orbitals or slight distortion can give a site a gradient or an asymmetry that the structure's symmetry forbids. Where it makes a site's atoms differ, the largest is given. An NQR line leaves out the hyperfine field of that order, which would split it."], "caution": "Some of these results are doubtful; see the notes after them.", "values": {"sites": {"La": {"Vzz_1e21_V_per_m2": -1.96, "asymmetry": 0.0, "isotope": "139La", "quadrupole_coupling_size_MHz": 9.77, "highest_NQR_line_MHz": 2.09}, "Sc": {"Vzz_1e21_V_per_m2": 2.14, "asymmetry": 0.23, "Vzz_axis": "at right angles to c", "isotope": "45Sc", "quadrupole_coupling_size_MHz": 11.4, "highest_NQR_line_MHz": 2.43}}}, "structure": {"cell": {"a": 7.385, "c": 4.963}, "sites": [["La", "2a", 0, 0, 0], ["Sc", "8h", 0.1977, 0.4054, 0]], "relaxed_in": "r²SCAN", "starting_structure": "a calculated one from the Alexandria database"}, "ground_state": {"method": "r²SCAN", "program": "dft", "energy_above_hull_meV_per_atom": 117, "magnetic_order": "antiferromagnetic", "kind_of_order_is_decided_in_this_method": false}, "notes_on_the_results": {"notes": ["At La, a coarser mesh of k-points may change the gradient by up to a quarter, or by 0.04 × 10²¹ V/m² where it is small.", "The remaining notes are on the crystal's structure and ground state.", "The magnetic order is undecided, since the lowest states are too close to rank with confidence. DFT often gives a metal weak moments that the real one lacks, so this one's may not be real."]}, "run_times": {"this_property": ["r²SCAN single point with electric field gradients, 2 runs (10 atoms, spin-polarised): 40 s (648 k-points) and 74 s (1,408 k-points) on 16 vCPUs."]}}